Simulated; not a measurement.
{"formula": "MnF2", "space_group": "P4_2/mnm", "property": "the phonon spectrum, its stability, and the vibrational entropy and zero-point energy", "method": {"name": "harmonic phonons, starting from the crystal as relaxed in r²SCAN+U (U = 1.7 eV on Mn)", "program": "dft", "settings": {"functional": "r2SCAN+U"}, "run_in": "r²SCAN+U", "as_run": ["Harmonic phonons with r²SCAN+U, by frozen waves at 10 distinct wavevectors, interpolated by phonopy from a superlattice that is at least 13 Å across. The LO–TO splitting is from Born charges and ε∞ found by perturbation theory with PBEsol+U, on the crystal as relaxed in that."], "by_quantity": ["standard entropy: r²SCAN+U, harmonic, at 298 K", "heat capacity: r²SCAN+U, harmonic, at constant volume, at 298 K", "highest phonon at Γ without LO–TO splitting: r²SCAN+U, harmonic"], "in_general": "Force constants come from frozen waves, after relaxing the crystal again if the functional is another, and the LO–TO splitting from Born charges. Anharmonicity is left out, so a structure that heat keeps stable can have imaginary modes. Soft modes depend strongly on the cell, and therefore on the functional. Nine in ten simple crystals' entropies lie within 6% of measured ones (76 tests; CRC Handbook; Robie and Hemingway, 1995). The DFT code gives the forces and Born charges. Our own scripts find the force constants and frequencies at the calculated wavevectors. phonopy interpolates between them, and the scripts sum over its modes."}, "notes": ["Dispersion: every mode's frequency in cm⁻¹ along three lines from Γ, in the reciprocal axes of the conventional cell, up to the wave that doubles the primitive cell. A point with * is interpolated. At ζ = 0 the modes have the field of a long wave along that line."], "structure": {"cell": {"a": 4.887, "c": 3.319}, "sites": [["Mn", "2a", 0, 0, 0], ["F", "4f", 0.3051, 0.3051, 0]], "relaxed_in": "r²SCAN+U (U = 1.7 eV on Mn)", "starting_structure": "a measured one from the Crystallography Open Database"}, "values": {"has_no_imaginary_phonon_by_r²SCAN+U": true, "lowest_optical_phonon_at_Γ_(negative_if_imaginary)_by_r²SCAN+U_in_cm⁻¹": 51, "highest_phonon_at_Γ_without_the_LO_shift_by_r²SCAN+U_in_cm⁻¹": 475, "lowest_phonon_among_the_waves_that_double_the_cell_(negative_if_imaginary)_by_r²SCAN+U_in_cm⁻¹": 55, "most_imaginary_phonon_(negative_or_0_if_there_is_none)_by_r²SCAN+U_in_cm⁻¹": 0, "top_of_the_phonon_spectrum_by_r²SCAN+U_in_cm⁻¹": 488, "mean_phonon_frequency_by_r²SCAN+U_in_cm⁻¹": 240, "ratio_of_the_lowest_phonon_gap's_upper_edge_to_its_lower_(1_if_there_is_no_gap)_by_r²SCAN+U": 1, "zero-point_energy_by_r²SCAN+U_in_meV_per_atom": 44.6, "vibrational_entropy_at_298_K_by_r²SCAN+U_in_J/(K·mol_of_atoms)": 26.4, "harmonic_heat_capacity_at_298_K_by_r²SCAN+U_in_J/(K·mol_of_atoms)": 21.9}, "notes_on_the_results": {"notes": ["Harmonic phonons with r²SCAN+U, by frozen waves at 10 distinct wavevectors, interpolated by phonopy from a superlattice that is at least 13 Å across. The LO–TO splitting is from Born charges and ε∞ found by perturbation theory with PBEsol+U, on the crystal as relaxed in that.", "Stability: no mode is imaginary at the wavevectors that were calculated, and the interpolation finds none between them, though it can miss a weak instability to a uniform strain.", "At Γ the optical modes are at 51, 118, 152 (×2), 218, 238 (×2), 255 (×2), 286, 324, 334, 358 (×2) and 475 cm⁻¹. That is without the field of a longitudinal wave, with which the highest is 487 cm⁻¹. The whole spectrum's top is 488 cm⁻¹.", "On the zone's boundary, where a wave doubles the cell, the lowest mode at each point is 55 cm⁻¹ at M, 57 cm⁻¹ at A, 84 cm⁻¹ at X, 89 cm⁻¹ at R and 106 cm⁻¹ at Z. The softest has 77% of its kinetic energy on Mn and 23% on F, and moves the atoms mostly perpendicular to c. Mn moves furthest.", "The spectrum has no gap wider than 6 cm⁻¹.", "The mean frequency is 240 cm⁻¹. By element it is 200 for Mn and 260 for F. At 298 K the root-mean-square displacement along one axis, averaged over all directions, is 0.095 Å for Mn and 0.123 Å for F.", "The zero-point energy is 44.6 meV per atom, and the vibrational free energy, with it, is 6 meV per atom at 298 K, −105 at 600 K and −309 at 1000 K. At 298 K the entropy is 26.4 and the heat capacity at constant volume 21.9 J/(K·mol of atoms), which is 88% of 3R. These leave out anharmonicity, thermal expansion and the spins' part.", "Along (ζ, 0, 0), ζ = 0: 0 (×3), 51, 118, 152, 197, 218, 238 (×2), 255, 257, 286, 324, 334, 358, 475, 487; ζ = 1/8*: 24, 36, 44, 58, 116, 152, 198, 211, 238, 238, 253, 255, 288, 323, 335, 356, 476, 487; ζ = 1/4*: 46, 69, 72, 87, 110, 154, 196, 198, 237, 237, 243, 254, 293, 320, 339, 353, 478, 486; ζ = 3/8*: 66, 88, 92, 99, 123, 161, 176, 192, 237, 237, 237, 248, 300, 314, 342, 349, 481, 484; ζ = 1/2: 84 (×2), 97 (×2), 152 (×2), 176 (×2), 237 (×2), 240 (×2), 307 (×2), 346 (×2), 483 (×2).", "Along (ζ, ζ, 0), ζ = 0: as above; ζ = 1/8*: 19, 33, 64, 76, 114, 150, 197, 207, 237, 239, 242, 265, 290, 322, 337, 358, 471, 488; ζ = 1/4: 36, 60, 89, 103, 128, 145, 169, 188, 237, 239, 241, 282, 296, 316, 343, 358, 461, 482; ζ = 3/8*: 50, 79, 91, 101, 117, 138, 150, 167, 239, 240, 277, 295, 302, 308, 353, 359, 450, 461; ζ = 1/2: 55 (×2), 86 (×2), 135 (×2), 151 (×2), 240 (×2), 300 (×2), 305 (×2), 360 (×2), 444 (×2).", "Along (0, 0, ζ), ζ = 0: 0 (×3), 51, 118, 152 (×2), 218, 238 (×2), 255 (×2), 324, 334, 358 (×2), 469, 475; ζ = 1/8*: 32 (×2), 63, 80, 147 (×2), 148, 213, 241 (×2), 254 (×2), 326, 336, 356 (×2), 466, 470; ζ = 1/4*: 66 (×2), 90, 138 (×2), 156, 200, 205, 220 (×2), 272 (×2), 327, 341, 351 (×2), 457, 457; ζ = 3/8*: 95 (×2), 120, 136 (×2), 178, 188 (×2), 220, 254, 290 (×2), 325, 342, 345 (×2), 441, 441; ζ = 1/2: 106 (×2), 149 (×2), 151 (×2), 162 (×2), 261 (×2), 298 (×2), 332 (×2), 341 (×2), 433 (×2)."]}, "run_times": {"this_calculation": ["r²SCAN+U single point, 17 runs (spin-polarised): from 8 s (6 atoms, 128 k-points) to 89 s (12 atoms, 64 k-points) on 4 vCPUs (Intel Xeon), summing to 17 min.", "r²SCAN+U single point, 16 runs (24 atoms, 32 k-points, spin-polarised): 29 s to 2.9 min each on 16 vCPUs (Intel Xeon), summing to 16 min.", "PBEsol+U single point, 2 runs (6 atoms, spin-polarised): 10 s (175 k-points) and 21 s (448 k-points) on 4 vCPUs (Intel Xeon).", "PBEsol+U relaxation (6 atoms, 175 k-points, spin-polarised, 5 steps): 75 s on 4 vCPUs (Intel Xeon).", "PBEsol+U single point with band energies, 2 runs (6 atoms, 448 k-points, spin-polarised): 18 s (bands at 39 k-points) and 37 s (bands at 141 k-points) on 4 vCPUs (Intel Xeon).", "PBEsol+U DFPT permittivity and Born charges with their ground state (6 atoms, 175 k-points, spin-polarised): 1.9 min on 4 vCPUs (Intel Xeon).", "phonopy, phonon spectrum and thermal properties from given force constants (6 atoms): 2 s on 4 vCPUs (AMD EPYC).", "phonopy, phonon dispersion from given force constants (6 atoms): 2 s on 4 vCPUs (AMD EPYC).", "Together these used 5.8 vCPU-hours."]}}